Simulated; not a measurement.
{"material": "amorphous Si₇₈B₁₂Al₁₀ oxynitride with 20% N", "nominal_atomic_percent": {"Al": 3.68, "B": 4.41, "N": 12.64, "O": 50.57, "Si": 28.7}, "how_its_cells_were_made": "The learned potential PET-MAD-S 1.6 cooled 6 melts of about 100 atoms (starting temperature 4300 to 4500 K) at 120 K/ps, with its pressure corrected to DFT's, to 45% of their starting temperature, and then to 300 K in a few ps. VASP, in r²SCAN+rVV10 without spin, then relaxed each glass's atoms and volume at 0 K. Springs kept the hot anions from pairing. So fast a quench leaves more disorder than a real glass has, and the composition may really crystallise or unmix.", "cell": "Number 4 of 6. One cell's values scatter about the glass's.", "atoms_in_the_cell": {"Al": 4, "B": 4, "N": 12, "O": 50, "Si": 28}, "structure": {"method": "A learned potential's quench, last relaxed in r²SCAN+rVV10 by our DFT code.", "cubic_cell_side_angstrom": 10.997, "positions_angstrom": {"Al": [[4.44, 7.37, 1.16], [6.52, 3.95, 8.06], [4.23, 1.76, 10.55], [9.13, 6.37, 1.03]], "B": [[7.74, 8.98, 10.07], [6.64, 9.51, 3.91], [4.18, 0.1, 6.06], [0.99, 10.23, 9.25]], "N": [[1.19, 0.57, 2.24], [5.08, 6.08, 11.0], [9.47, 9.2, 6.58], [7.9, 10.27, 4.31], [6.6, 1.63, 3.33], [2.87, 1.48, 0.71], [6.0, 8.48, 4.76], [9.33, 5.87, 2.73], [5.49, 0.77, 0.72], [5.22, 4.64, 6.97], [9.75, 1.21, 3.62], [7.88, 5.55, 0.05]], "O": [[5.44, 7.1, 2.54], [1.34, 0.02, 8.23], [6.76, 9.59, 7.12], [3.72, 5.77, 8.83], [9.84, 7.68, 0.13], [6.42, 5.75, 8.74], [10.0, 7.08, 8.52], [10.65, 3.68, 3.43], [0.32, 8.96, 8.87], [9.32, 3.3, 0.02], [1.0, 2.33, 5.14], [6.21, 9.86, 2.67], [7.46, 2.97, 7.04], [7.17, 3.34, 9.56], [1.1, 10.45, 10.58], [1.83, 2.61, 7.66], [10.02, 10.29, 1.63], [9.2, 0.71, 10.4], [2.96, 4.01, 5.58], [3.74, 1.85, 3.34], [9.58, 2.62, 5.83], [4.81, 8.99, 0.57], [8.05, 0.78, 1.72], [0.65, 4.65, 6.49], [8.51, 0.58, 7.26], [3.72, 10.47, 2.43], [1.12, 6.8, 10.27], [7.08, 6.04, 4.37], [3.66, 1.08, 9.03], [5.29, 3.4, 4.65], [8.91, 7.93, 4.23], [4.27, 9.81, 6.47], [5.09, 7.49, 7.19], [7.85, 9.61, 0.28], [0.47, 7.35, 6.39], [0.53, 5.47, 1.48], [4.52, 5.99, 4.76], [0.44, 1.94, 10.61], [2.72, 7.12, 1.39], [10.7, 9.84, 4.13], [6.99, 7.88, 9.96], [5.14, 0.67, 5.28], [3.1, 0.84, 6.44], [0.73, 5.95, 4.14], [2.6, 4.83, 0.06], [8.46, 9.51, 9.02], [4.55, 3.45, 10.1], [9.78, 2.46, 8.49], [9.5, 5.76, 5.47], [6.93, 3.17, 1.13]], "Si": [[9.3, 9.35, 4.83], [5.07, 10.23, 1.52], [2.93, 0.89, 2.3], [9.93, 2.14, 10.07], [0.13, 5.91, 5.65], [8.64, 6.35, 4.2], [6.58, 1.68, 1.61], [4.02, 4.96, 10.27], [5.14, 1.89, 4.19], [1.78, 6.1, 0.62], [10.8, 7.57, 9.86], [10.78, 10.96, 2.93], [10.5, 2.48, 4.51], [5.7, 6.89, 4.07], [8.82, 2.18, 7.18], [2.53, 1.16, 7.92], [1.34, 0.88, 0.46], [8.84, 10.79, 0.66], [1.64, 3.37, 6.23], [7.78, 3.86, 10.92], [10.87, 5.21, 2.95], [4.49, 4.52, 5.48], [8.08, 0.77, 3.51], [6.58, 6.35, 10.3], [10.52, 8.16, 7.4], [4.98, 6.03, 7.86], [5.55, 8.81, 6.37], [8.24, 10.02, 7.5]]}}, "density": {"method": "The volume that VASP's r²SCAN+rVV10 gave after the learned potential's quench.", "known_error": "It was 4% from the measured density (root mean square) in 45 oxide glasses and dense films.", "g_per_cm3": 2.38}, "thermal_conductivity": {"method": "Calculated by the harmonic theory of Allen and Feldman, in r²SCAN+rVV10 without spin, by our plane-wave PAW DFT code. That relaxed the cell's atoms again at its volume, to 0.003 eV/Å, and found its force constants by perturbation theory, at 500 eV and Γ. They were interpolated to 4×4×4 wavevectors, with the long-ranged forces of the Born charges. A mode's diffusivity sums its couplings to the others by the heat flux, and we gave that sum's delta function a Gaussian's standard deviation of 1.7 meV, which is four spacings of the lower half of the modes. The modes have Bose–Einstein statistics, and the structure is frozen at every temperature. Anharmonicity, the long free paths of sound waves, any electrons' heat and a film's interfaces are left out.", "known_error": "It usually reads low, and it failed its check on films. For about 55 bulk oxide glasses at room temperature, it gave a median 0.8 of the measured value, and 0.65 to 1.1 for eight in ten. About a quarter of those were measured as diffusivities, which we multiplied by our own heat capacities. For 19 oxide and nitride films the median was 0.8 too, but that range was 0.5 to 1.6, and it predicted the changes between one laboratory's films no better than assuming none. In–Zn and In–Ga–Zn oxides read 0.45 to 0.75, and no oxide of Hf or Zr could be checked. Other temperatures are nearly unchecked, and the cold values can be much lower still, as Si₃N₄'s was at 100 K.", "at_300_k_w_per_m_k": 0.983, "along_x_y_and_z_at_300_k_w_per_m_k": [0.957, 0.981, 1.01], "by_temperature_w_per_m_k": {"100 K": 0.446, "150 K": 0.646, "200 K": 0.793, "250 K": 0.901, "300 K": 0.983, "400 K": 1.1, "500 K": 1.17, "600 K": 1.21}}, "dielectric_response": {"method": "Perturbation theory in r²SCAN+rVV10 by our DFT code, on a shifted 2×2×2 mesh, with the ions' part from the harmonic modes at Γ. One soft mode can dominate that part in a cell.", "known_error": "These weren't themselves checked against measurements. In 356 oxide cells both constants were a median 2% above those of a method in VASP, whose static constant erred by about 25% against measured oxides. That one was 1.6 to 1.8 times too high for five of nine films with much La or Zr, and only 0.4 to 0.6 of the four highest measured constants, those of Nb₂O₅, SrTa₂O₆, LaLuO₃ and a bismuth borate.", "electronic_dielectric_constant": 2.48, "static_dielectric_constant": 4.7, "mean_born_charges_e": {"Al": 2.67, "B": 2.28, "N": -2.0, "O": -1.69, "Si": 3.18}}, "run_times": ["r²SCAN+rVV10 relaxation, perturbation theory with a field and Allen–Feldman sums in our DFT code (98 atoms): 344 s on 16 vCPUs (AMD EPYC)."]}